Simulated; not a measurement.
{"material": "amorphous Al₀.₈Nd₀.₂O₁.₅ on GaN", "family": "amorphous insulators on GaN and silicon carbide", "design": {"channel": "GaN", "host": "Al", "guest": "Nd", "share": 0.2, "nitrogen": 0}, "what": "one cell of amorphous Al₀.₈Nd₀.₂O₁.₅", "formula": "Al37Nd9O69", "method": "Quenched from the melt with the learned potential PET-MAD, which also gave the vibrations, and relaxed with its cell in r²SCAN (our DFT code). The gap with vibrations is from one snapshot, so its difference from the gap at rest is noisy. A gap is at Γ. It passes over one filled level for every 20 anions, and up to as many empty ones that are spread over fewer than ten atoms. Our DFT code is version 0.2.0, and VASP is version 6.6.1, in our patched build r10. PET-MAD gives forces in two ways, as the gradient of its energy and by a quicker direct prediction, which needn't agree with it. This cell was quenched with the gradient, and the glasses in the method's own check against measurements with the direct forces. The optical permittivity is from r²SCAN in VASP.", "check_against_measurements": {"summary": "Barriers for holes were compared with 18 photoemission values from three groups, mostly of simple oxides on GaN. A change of insulator within one group's values was 0.63 eV off, against 1.03 eV for predicting no change, but among the metal oxides alone it was hardly better than predicting no change. Barriers for electrons failed the same check (1.6 eV off, no better than no change), and oxynitrides, the interface's own dipole and the other properties are unchecked.", "properties": {"barrier for holes": {"bar": "missed, with an error in a change of 0.63 eV, where 0.5 was allowed and predicting no change gives 1.03", "least_change_taken_as_resolved": "0.65 eV"}}, "failed": {"barrier for electrons": "an error in a change of 1.63 eV, against a bar of 0.50 and 1.60 for predicting no change"}}, "known_limit": "Against 12 measured cases on GaN and SiC, ten of this method's conduction edges were within about 0.8 eV, as often high as low. MgO's was about 3 eV too low, and that of an oxide of Al and Ti 1.5 eV too high. So a change in the barrier for electrons between insulators was no better than predicting none. Where our DFT code holds a lanthanide's 4f shell in the core, it uses pslibrary's PAW files with an added f projector. That projector was set by agreement with VASP, so a repeat in VASP isn't wholly independent.", "caveats": ["The learned potential treated Nd as La. DFT has Nd with its 4f shell in the core, so the edges leave out any 4f levels.", "By our own rule, a cell is partly crystallised if its cations' strongest Bragg peak is over half a perfect crystal's. Glassy ones have 0.15 to 0.4 of it, and some lie between.", "The hybrid's gaps of these glasses can miss those of real films by about 2 eV either way. Silica's is 9.9 eV against a measured 8.9 (Afanas'ev and Stesmans, 2000), and MgO's barriers on GaN are 2.3 eV for holes and 0.1 for electrons, against a measured 1.2 and 2.8 (Supardan and colleagues, 2019)."], "quench_ps": 13.8, "partly_crystallised": false, "density_g_cm3": 3.942, "optical_permittivity_zz": 2.957, "gap_ev": {"r2scan": 4.357, "hse06": 5.405, "dielectric_dependent_pbe0": 6.998, "dielectric_dependent_pbe0_with_vibrations": 6.617}, "cations": {"Al": {"anions_around": 4.432, "median_bond_angstrom": 1.793}, "Nd": {"anions_around": 7.0, "median_bond_angstrom": 2.472}}, "largest_force_left_ev_angstrom": 0.043, "structure_from_learned_potential": {"lattice_angstrom": [[11.299, 0.0, 0.0], [0.0, 11.299, 0.0], [0.0, 0.0, 11.299]], "sites_fractional": [["Nd", 0.8847, 0.234, 0.8491], ["Al", 0.6621, 0.1226, 0.0607], ["Al", 0.4594, 0.6773, 0.2233], ["Al", 0.7959, 0.4163, 0.6475], ["Al", 0.8393, 0.5248, 0.424], ["O", 0.3054, 0.1828, 0.4901], ["O", 0.5124, 0.5359, 0.5365], ["O", 0.4247, 0.3458, 0.6642], ["Al", 0.3351, 0.4001, 0.9557], ["Nd", 0.5861, 0.8913, 0.3938], ["O", 0.5096, 0.1128, 0.094], ["O", 0.0424, 0.405, 0.9431], ["Al", 0.7786, 0.6731, 0.9148], ["O", 0.6506, 0.5964, 0.9471], ["O", 0.1134, 0.8077, 0.5665], ["O", 0.0979, 0.2131, 0.1349], ["O", 0.3807, 0.2877, 0.2427], ["O", 0.238, 0.7629, 0.0368], ["O", 0.3349, 0.4602, 0.3969], ["Al", 0.2004, 0.6693, 0.1553], ["O", 0.0662, 0.1664, 0.9283], ["Al", 0.9635, 0.7835, 0.5185], ["Al", 0.4062, 0.8193, 0.8308], ["Al", 0.509, 0.981, 0.6598], ["O", 0.1659, 0.3285, 0.6216], ["O", 0.6932, 0.4042, 0.1134], ["Nd", 0.5456, 0.2448, 0.7962], ["O", 0.029, 0.9143, 0.7755], ["O", 0.1397, 0.4051, 0.2921], ["Al", 0.2917, 0.4204, 0.2397], ["O", 0.0051, 0.8741, 0.3948], ["Al", 0.0221, 0.0815, 0.0704], ["Al", 0.493, 0.9458, 0.0769], ["O", 0.7464, 0.5294, 0.5505], ["O", 0.9492, 0.6475, 0.4404], ["O", 0.7384, 0.6968, 0.7664], ["O", 0.7271, 0.6407, 0.3489], ["Al", 0.3458, 0.0425, 0.4437], ["O", 0.8101, 0.2779, 0.5787], ["Al", 0.6265, 0.6241, 0.4737], ["O", 0.8598, 0.0993, 0.6914], ["Al", 0.9464, 0.5253, 0.0705], ["O", 0.808, 0.1097, 0.4377], ["Al", 0.1709, 0.1822, 0.5675], ["Al", 0.7924, 0.323, 0.2071], ["O", 0.1145, 0.9576, 0.0417], ["O", 0.4891, 0.6836, 0.3782], ["O", 0.5946, 0.1908, 0.5936], ["O", 0.1778, 0.8026, 0.2449], ["Al", 0.1425, 0.293, 0.0008], ["Al", 0.0323, 0.3155, 0.2305], ["O", 0.6379, 0.7552, 0.5511], ["O", 0.2431, 0.4102, 0.0797], ["O", 0.9459, 0.4096, 0.455], ["O", 0.3214, 0.0175, 0.1503], ["O", 0.408, 0.9123, 0.9534], ["Al", 0.287, 0.4005, 0.6836], ["Nd", 0.5711, 0.5729, 0.7461], ["O", 0.0577, 0.6252, 0.1184], ["O", 0.3255, 0.5908, 0.2003], ["O", 0.4592, 0.0751, 0.3404], ["O", 0.7396, 0.1714, 0.1873], ["O", 0.7518, 0.4249, 0.3248], ["O", 0.9261, 0.3878, 0.1404], ["O", 0.8419, 0.7944, 0.0021], ["Nd", 0.2628, 0.0615, 0.8735], ["O", 0.3923, 0.6652, 0.8286], ["O", 0.2594, 0.8497, 0.775], ["Al", 0.697, 0.8281, 0.6814], ["Al", 0.153, 0.9072, 0.6782], ["Al", 0.2618, 0.6102, 0.769], ["O", 0.2858, 0.5519, 0.6225], ["O", 0.9119, 0.5876, 0.9246], ["O", 0.7604, 0.9303, 0.2797], ["O", 0.6875, 0.399, 0.7568], ["O", 0.7699, 0.9173, 0.8104], ["O", 0.1804, 0.0592, 0.662], ["Al", 0.3788, 0.5951, 0.4674], ["Al", 0.9072, 0.2497, 0.4583], ["Al", 0.0097, 0.506, 0.8294], ["Al", 0.0565, 0.0247, 0.3736], ["O", 0.6512, 0.9638, 0.0366], ["O", 0.9102, 0.2451, 0.2996], ["O", 0.2868, 0.2539, 0.9278], ["Nd", 0.1241, 0.5024, 0.4766], ["O", 0.208, 0.9754, 0.4002], ["O", 0.486, 0.4179, 0.9489], ["O", 0.5618, 0.574, 0.1676], ["O", 0.4848, 0.8281, 0.185], ["O", 0.8812, 0.0461, 0.0067], ["O", 0.4368, 0.0721, 0.7617], ["O", 0.7004, 0.1954, 0.9312], ["Al", 0.591, 0.4879, 0.0355], ["Al", 0.2316, 0.8964, 0.1254], ["Al", 0.7064, 0.5388, 0.2227], ["Al", 0.1752, 0.8161, 0.4072], ["O", 0.2717, 0.4617, 0.827], ["O", 0.8287, 0.6011, 0.1482], ["O", 0.4235, 0.9456, 0.5336], ["O", 0.0473, 0.1555, 0.4673], ["O", 0.2512, 0.6835, 0.4317], ["O", 0.9777, 0.0362, 0.2356], ["O", 0.6598, 0.9778, 0.6044], ["Al", 0.8904, 0.9527, 0.7202], ["Al", 0.8248, 0.0765, 0.2844], ["O", 0.9306, 0.4312, 0.7242], ["O", 0.8596, 0.8464, 0.6097], ["Al", 0.7829, 0.9338, 0.9625], ["Nd", 0.8876, 0.7809, 0.2301], ["Al", 0.7383, 0.1249, 0.5819], ["Al", 0.4054, 0.14, 0.2066], ["Nd", 0.4785, 0.3061, 0.4659], ["Nd", 0.0593, 0.7783, 0.9292], ["O", 0.1083, 0.6239, 0.7933], ["O", 0.5327, 0.8452, 0.7422]]}, "structure_after_r2scan": {"lattice_angstrom": [[11.273, -0.202, -0.213], [-0.202, 11.099, -0.011], [-0.213, -0.011, 11.457]], "sites_fractional": [["Nd", 0.8951, 0.2209, 0.8569], ["Al", 0.666, 0.1211, 0.0555], ["Al", 0.4614, 0.6797, 0.2193], ["Al", 0.7855, 0.4113, 0.6492], ["Al", 0.8513, 0.5216, 0.4334], ["O", 0.3072, 0.1829, 0.4948], ["O", 0.5171, 0.5282, 0.5255], ["O", 0.423, 0.3556, 0.6714], ["Al", 0.3331, 0.3993, 0.9583], ["Nd", 0.5816, 0.8903, 0.3991], ["O", 0.5128, 0.1005, 0.0962], ["O", 0.0463, 0.3703, 0.9254], ["Al", 0.7804, 0.6674, 0.9067], ["O", 0.6506, 0.5927, 0.9383], ["O", 0.115, 0.8123, 0.5604], ["O", 0.0858, 0.2116, 0.1352], ["O", 0.3845, 0.2856, 0.2454], ["O", 0.2342, 0.7741, 0.0398], ["O", 0.3355, 0.4564, 0.3979], ["Al", 0.2047, 0.6709, 0.1549], ["O", 0.0764, 0.133, 0.9381], ["Al", 0.9639, 0.7808, 0.5125], ["Al", 0.4206, 0.8265, 0.8198], ["Al", 0.5193, 0.0093, 0.6528], ["O", 0.169, 0.3293, 0.623], ["O", 0.6939, 0.4161, 0.1192], ["Nd", 0.5387, 0.253, 0.808], ["O", 0.0354, 0.9057, 0.7777], ["O", 0.1398, 0.4084, 0.2899], ["Al", 0.2919, 0.4148, 0.2395], ["O", 0.0014, 0.8665, 0.3852], ["Al", 0.0156, 0.0727, 0.0784], ["Al", 0.5053, 0.9359, 0.0682], ["O", 0.7542, 0.5313, 0.5512], ["O", 0.9653, 0.637, 0.4504], ["O", 0.7391, 0.7018, 0.7635], ["O", 0.7284, 0.6528, 0.3557], ["Al", 0.3455, 0.0436, 0.4402], ["O", 0.7879, 0.281, 0.5632], ["Al", 0.6375, 0.6213, 0.476], ["O", 0.8743, 0.1073, 0.6828], ["Al", 0.9332, 0.5405, 0.0839], ["O", 0.8067, 0.1092, 0.4379], ["Al", 0.1748, 0.1793, 0.5735], ["Al", 0.7918, 0.3315, 0.2079], ["O", 0.067, 0.9236, 0.0814], ["O", 0.4893, 0.6879, 0.3726], ["O", 0.5852, 0.1665, 0.6149], ["O", 0.1916, 0.7976, 0.2523], ["Al", 0.1465, 0.2745, 0.0011], ["Al", 0.0289, 0.318, 0.2263], ["O", 0.6247, 0.7464, 0.5617], ["O", 0.2436, 0.3969, 0.0802], ["O", 0.9528, 0.4052, 0.4713], ["O", 0.2909, 0.0379, 0.1295], ["O", 0.4135, 0.9105, 0.9467], ["Al", 0.2862, 0.4093, 0.6939], ["Nd", 0.568, 0.5792, 0.7338], ["O", 0.0622, 0.6258, 0.1112], ["O", 0.3271, 0.5873, 0.1977], ["O", 0.4498, 0.0639, 0.3316], ["O", 0.7351, 0.1783, 0.1854], ["O", 0.7637, 0.4356, 0.3241], ["O", 0.9244, 0.3938, 0.136], ["O", 0.8459, 0.7963, 0.9866], ["Nd", 0.2723, 0.0535, 0.8775], ["O", 0.4104, 0.669, 0.8237], ["O", 0.2629, 0.8258, 0.7681], ["Al", 0.695, 0.8343, 0.6783], ["Al", 0.1561, 0.9, 0.6809], ["Al", 0.2637, 0.6278, 0.7716], ["O", 0.2853, 0.5582, 0.6296], ["O", 0.9115, 0.5772, 0.9296], ["O", 0.7451, 0.9376, 0.2752], ["O", 0.6677, 0.4025, 0.7425], ["O", 0.7789, 0.9309, 0.7982], ["O", 0.1848, 0.0559, 0.6701], ["Al", 0.3855, 0.598, 0.4583], ["Al", 0.9058, 0.2491, 0.4623], ["Al", 0.009, 0.4914, 0.836], ["Al", 0.0518, 0.0237, 0.3773], ["O", 0.6552, 0.9587, 0.0232], ["O", 0.9083, 0.2534, 0.3027], ["O", 0.2873, 0.2493, 0.9219], ["Nd", 0.135, 0.4977, 0.4761], ["O", 0.2036, 0.9771, 0.3987], ["O", 0.4853, 0.4079, 0.958], ["O", 0.566, 0.585, 0.1635], ["O", 0.4844, 0.832, 0.1819], ["O", 0.8701, 0.055, 0.0129], ["O", 0.4329, 0.075, 0.7648], ["O", 0.7004, 0.1999, 0.9288], ["Al", 0.5914, 0.4933, 0.0363], ["Al", 0.2146, 0.9008, 0.135], ["Al", 0.7095, 0.5533, 0.2293], ["Al", 0.1767, 0.8125, 0.4085], ["O", 0.2763, 0.4722, 0.8342], ["O", 0.8283, 0.6225, 0.1551], ["O", 0.4278, 0.9525, 0.5322], ["O", 0.0463, 0.1518, 0.4734], ["O", 0.2548, 0.6817, 0.4372], ["O", 0.9649, 0.0404, 0.2444], ["O", 0.6683, 0.9724, 0.5873], ["Al", 0.9024, 0.9556, 0.7111], ["Al", 0.8166, 0.0854, 0.2865], ["O", 0.9142, 0.4136, 0.7386], ["O", 0.8659, 0.8466, 0.6026], ["Al", 0.7839, 0.9356, 0.9484], ["Nd", 0.8848, 0.8188, 0.2098], ["Al", 0.7385, 0.1236, 0.5804], ["Al", 0.4033, 0.1365, 0.1994], ["Nd", 0.4716, 0.3134, 0.4829], ["Nd", 0.0554, 0.767, 0.9317], ["O", 0.1063, 0.6158, 0.8005], ["O", 0.5439, 0.8678, 0.7389]]}, "run_times": ["r²SCAN and HSE06 on the channel's crystal in our DFT code (4 atoms): 11 s on 16 vCPUs (Intel Xeon).", "melt and quench of the insulator on the channel with PET-MAD, 10 runs (302 atoms): 724 to 2,618 s each on 16 vCPUs (AMD EPYC, Intel Xeon).", "r²SCAN relaxation of the stack in our DFT code, 10 runs (392 atoms): 469 to 1,526 s each on 16 vCPUs (AMD EPYC, Intel Xeon).", "melt, quench and vibrations of the glass with PET-MAD, on its energy's gradient, 6 runs (115 atoms): 3,627 to 3,780 s each on 4 vCPUs (AMD EPYC).", "r²SCAN relaxation of the glass in our DFT code, 6 runs (115 atoms): 89 to 259 s each on 16 vCPUs (AMD EPYC, Intel Xeon).", "levels of the glass in our DFT code, once with HSE06 and twice with dielectric-dependent PBE0, 6 runs (115 atoms): 187 to 469 s each on 16 vCPUs (AMD EPYC, Intel Xeon)."]}